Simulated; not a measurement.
{"formula": "Sr6As2PSe", "space_group": "P2_1/c", "property": "orbital make-up of the electronic states", "method": {"name": "r²SCAN+rVV10, with Löwdin's projections of the states", "program": "our DFT code", "known_error": "In our tests on 61 crystals, our DFT code and VASP agreed within 0.05 eV on a centre and 1 point on a share nine times in ten, but another choice of orbitals often changes a share by 10 to 60% of itself, and typically moves a centre by 0.1 eV, or by 0.3 for an early metal's d and 0.7 for a metal's p."}, "notes": ["Our DFT code projects the states on free atoms' orbitals, made orthogonal by Löwdin's method, and our own script averages over energy, so counts and shares are approximate.", "A shell's centre is the mean energy of the middle 80% of its filled states, over all its element's atoms, and its marks are the means around their 10% and 90% points. Its count includes its share of the bonds, so a formally empty shell has one too.", "Energies are from the Fermi level, and states are counted down to −17 eV. A shell may have gaps between its marks, so its centre is a mean and needn't be a level. Weight in a distant band can pull a mark far out, and the centre too.", "Densities of states are of both spins, and are converged to about 5%, except beside narrow peaks and in dips. Those at the Fermi level are averaged over about 0.1 eV, so beside a steep edge they take in its tail.", "The rest of the states lies in shells that aren't named, such as most elements' outer s, or in no orbital, as between the atoms. Most metals' empty p shells aren't projected on, so their neighbours' counts and shares take in part of that weight.", "The empty d shell of Sr is projected on for the shares, and not for the counts.", "The d shell of Sr is wide enough to take in part of the neighbours' states, so its weight at the Fermi level can be too high.", "These states are calculated without spin–orbit coupling, which would split Se 4p."], "caution": "The crystal's structure or ground state is in some doubt; see the notes after the results.", "structure": {"cell": {"a": 7.456, "b": 8.26, "c": 13.197, "beta": 123.9}, "sites": [["Sr", "4e", 0.0901, 0.0669, 0.2452], ["Sr", "4e", 0.253, 0.6932, 0.0779], ["Sr", "4e", 0.3929, 0.1816, 0.0766], ["As", "4e", 0.2927, 0.0952, 0.7493], ["P", "2a", 0, 0, 0], ["Se", "2d", 0.5, 0, 0.5]], "relaxed_in": "r²SCAN+rVV10", "starting_structure": "a calculated one from the Alexandria database"}, "values": {"filled_shells": {"As 4s": {"electrons_per_atom": 1.8, "centre_eV": -10.31, "lower_mark_eV": -10.4, "upper_mark_eV": -10.1}, "As 4p": {"electrons_per_atom": 4.9, "centre_eV": -2.19, "lower_mark_eV": -2.9, "upper_mark_eV": -1.7}, "P 3p": {"electrons_per_atom": 4.9, "centre_eV": -2.34, "lower_mark_eV": -3.0, "upper_mark_eV": -1.7}, "Se 4p": {"electrons_per_atom": 5.4, "centre_eV": -4.1, "lower_mark_eV": -4.3, "upper_mark_eV": -3.0}}, "states_at_the_fermi_level_per_eV_per_atom": 0.21, "mean_states_per_eV_per_atom_in_ranges_from_the_fermi_level": {"−1.5 to 0 eV": 0.067, "−0.3 to 0 eV": 0.3, "0 to 0.3 eV": 0.22, "0 to 1.5 eV": 0.62}, "shares_at_the_fermi_level_percent": {"Sr 4d": 67, "As 4p": 6, "P 3p": 2, "Se 4p": 1, "As 4s": 1, "the rest": 23}, "states_at_the_fermi_level_per_eV_per_atom_of_its_element": {"Sr 4d": 0.24, "As 4s": 0.01, "As 4p": 0.062, "P 3p": 0.038, "Se 4p": 0.022}}, "ground_state": {"method": "r²SCAN+rVV10", "program": "our DFT code", "energy_above_hull_meV_per_atom": 106, "magnetic_order": "ferromagnetic"}, "notes_on_the_results": {"notes": ["Within 1.5 eV of the Fermi level the density of states, per eV and atom and averaged over about 0.1 eV, is highest (1.00) at the upper end of that range. Unaveraged, it is under 0.002, as in a gap or a very light band, from about −1.47 to −0.77 eV.", "The remaining notes are on the crystal's structure and ground state.", "DFT often gives a metal weak moments that the real one lacks, so this one's may not be real."]}, "run_times": {"this_property": ["Our DFT code, r²SCAN+rVV10 single point with density of states, 2 runs (20 atoms, 100 k-points, 432-point k-mesh for the density of states, spin-polarised): 5.6 to 8.0 min each on 16 vCPUs (Intel Xeon).", "Of these, the runs added for the analysis of the shells (methods run: r²SCAN+rVV10) used 89 vCPU-minutes.", "Of these, the runs added for the analysis of the Fermi level (methods run: r²SCAN+rVV10) used 2.1 vCPU-hours.", "A calculation may also rest on runs that weren't added for it."]}}